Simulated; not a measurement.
{"formula": "ScZrNiCu", "space_group": "F-43m", "property": "optical response and colour of a metal", "method": {"name": "r²SCAN", "program": "dft", "known_error": "In our tests on 21 metals, its reflectance near 633 nm missed the measured one by 4 percentage points in the median, but by 19 to 28 in copper, TiN and AuAl₂, and in an earlier test by 38 in VN."}, "notes": ["The spectrum is that of independent particles, without local fields or spin–orbit coupling. The free electrons' damping isn't calculated, but taken as 0.1 eV. The transitions between bands are smeared by 0.1 eV, and their lifetimes, which would smooth peaks and dips, are left out.", "A reflectance is a flat surface's at normal incidence, and the colour is that of its mirror reflection in daylight. They and ε are means over polarisations. The film is free-standing and has that mean ε, and the sunlight is AM1.5G. The sphere is far smaller than the wavelength, and a value for a range is a mean over photon energy. The dip is the lowest clear local minimum from 390 to 750 nm, and its place is only rough.", "r²SCAN puts the filled d bands of Cu too high, so any transitions from them begin too low, in a true metal by some tenths of an eV.", "The lowest plasmon is taken as the first energy at which ε₁ rises through zero with an ε₂ under 2, or under 5 if that zero is sharp. The strongest peak of energy loss can lie far higher. Over 8 eV ε₁ often grazes zero, so the plasmon can be many eV wide, and another zero could have counted. Its energy hasn't been tested against measurement."], "structure": {"cell": {"a": 6.418}, "sites": [["Sc", "4a", 0, 0, 0], ["Zr", "4b", 0.5, 0.5, 0.5], ["Ni", "4c", 0.25, 0.25, 0.25], ["Cu", "4d", 0.75, 0.75, 0.75]], "relaxed_in": "r²SCAN", "starting_structure": "a calculated one from the Open Quantum Materials Database"}, "values": {"unscreened_plasma_energy_of_free_electrons_eV": 3.77, "lowest_plasmon_eV": 13.81, "interband_onset_eV": null, "reflectance_percent": {"450 nm": 40, "550 nm": 44, "633 nm": 41, "650 nm": 42}, "permittivity_at_633_nm": {"ε1": 0.78, "ε2": 9.9}, "dip_in_reflectance": {"wavelength_nm": 400, "reflectance_percent": 36}, "interband_ε2": {"0.5 eV": 87, "0.75 eV": 48, "1 eV": 23, "1.25 eV": 12, "1.5 eV": 9.9, "2 eV": 9.6, "3 eV": 9.2, "5 eV": 8.4}, "colour_CIELAB": {"L*": 71, "a*": -7, "b*": 3, "C*": 7}, "sunlight_absorbed_by_an_opaque_piece_percent": 43, "daylight_through_a_10_nm_film_percent": 35, "absorption_of_a_small_sphere_in_water_um2_per_um3": {"400 to 700 nm": 19, "700 to 1350 nm": 9.1}, "mean_interband_ε2_from_800_to_2500_nm": 30}, "ground_state": {"method": "r²SCAN", "program": "dft", "energy_above_hull_meV_per_atom": 74, "magnetic_order": "none"}, "notes_on_the_results": {"notes": ["The mean ε₁ first rises through zero at 1.89 eV, but with an ε₂ of 10 that is too damped to count as a plasmon. The lowest zero that is sharp, or has little loss, is the plasmon at 13.81 eV.", "Up to 8 eV, the mean ε₂ of the transitions between bands has local peaks of 14 at 2.3 eV and 15 at 3.7 eV. It is already over 1 at 0.3 eV, the lowest energy that is looked at, so no onset is given. A clear window, in which it stays under 1 just above the plasmon, is looked for only where the plasmon lies under 5 eV.", "Between 0.5 and 5 eV, a small sphere of it in water absorbs with its most prominent peak at 2.80 eV, where its cross-section for each volume is 24 μm² per μm³ and ε is 1.6 + 9.5i. By 5 eV that cross-section has risen further, to 57. The sphere's plasmon needs ε₁ near −3.5 and a small ε₂."]}, "run_times": {"this_property": ["r²SCAN single point with independent-particle optics (4 atoms, 1,024 k-points, 67 bands, k·p interpolation between the k-points): 40 s on 4 vCPUs (Intel Xeon)."]}}